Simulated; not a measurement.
{"formula": "MgTiO(BO3)", "space_group": "Pmc2_1", "property": "electric field gradients and quadrupole couplings", "method": {"name": "r²SCAN+U (U = 1.4 eV on Ti)", "program": "dft", "known_error": "In our tests on 74 crystals, none a known magnet or with a U, 83 quadrupole couplings lay typically 10% from the measured ones, but small ones can be far off, and in four salts with nearly degenerate d orbitals Fe's Mössbauer splittings were mostly 1.6 to 3 times too large."}, "notes": ["The gradients are for atoms at rest. Vzz is the tensor's principal value of largest size. A coupling is the size of eQVzz/h, for the isotope's tabulated quadrupole moment Q (Stone, IAEA, INDC(NDS)-0833, 2021). A site's number counts its element's sites in the structure's order.", "The gradients are those of the magnetic state, whose order, uneven filling of the orbitals or slight distortion can give a site a gradient or an asymmetry that the structure's symmetry forbids. Where it makes a site's atoms differ, the largest is given. An NQR line leaves out the hyperfine field of that order, which would split it.", "The remaining notes are on the crystal's structure and ground state.", "r²SCAN+U can choose the wrong magnetic order, or give one to a crystal that really has none.", "A U can give moments to a compound with one d electron that really has none, as it does the metal SrVO₃, and VO₂, whose ions really pair."], "caution": "Some of these results are doubtful; see the notes after them.", "structure": {"cell": {"a": 3.151, "b": 9.43, "c": 9.321}, "sites": [["Mg", "2a", 0, 0.0544, 0], ["Mg", "2a", 0, 0.3181, 0.4773], ["Ti", "2b", 0.5, 0.1788, 0.7178], ["Ti", "2b", 0.5, 0.4482, 0.2009], ["B", "2a", 0, 0.371, 0.9312], ["B", "2b", 0.5, 0.1293, 0.2638], ["O", "2a", 0, 0.1373, 0.6002], ["O", "2a", 0, 0.2398, 0.8669], ["O", "2a", 0, 0.3818, 0.077], ["O", "2a", 0, 0.495, 0.8511], ["O", "2b", 0.5, 0.0067, 0.3476], ["O", "2b", 0.5, 0.1202, 0.1195], ["O", "2b", 0.5, 0.2619, 0.3327], ["O", "2b", 0.5, 0.3729, 0.6123]], "relaxed_in": "r²SCAN+U (U = 1.4 eV on Ti)", "starting_structure": "a calculated one from the Alexandria database"}, "values": {"sites": {"Mg1": {"Vzz_1e21_V_per_m2": 0.66, "asymmetry": 0.31, "isotope": "25Mg", "quadrupole_coupling_size_MHz": 3.17, "highest_NQR_line_MHz": 0.933}, "Mg2": {"Vzz_1e21_V_per_m2": 0.92, "asymmetry": 0.28, "isotope": "25Mg", "quadrupole_coupling_size_MHz": 4.44, "highest_NQR_line_MHz": 1.31}, "Ti1": {"Vzz_1e21_V_per_m2": 5.5, "asymmetry": 0.36, "isotope": "49Ti", "quadrupole_coupling_size_MHz": 32.9, "highest_NQR_line_MHz": 6.95}, "Ti2": {"Vzz_1e21_V_per_m2": 2.9, "asymmetry": 0.15, "isotope": "49Ti", "quadrupole_coupling_size_MHz": 17.3, "highest_NQR_line_MHz": 3.7}, "B1": {"Vzz_1e21_V_per_m2": 2.93, "asymmetry": 0.08, "Vzz_axis": "along a", "isotope": "11B", "quadrupole_coupling_size_MHz": 2.88, "highest_NQR_line_MHz": 1.44}, "B2": {"Vzz_1e21_V_per_m2": 2.83, "asymmetry": 0.27, "Vzz_axis": "along a", "isotope": "11B", "quadrupole_coupling_size_MHz": 2.78, "highest_NQR_line_MHz": 1.41}, "O1": {"Vzz_1e21_V_per_m2": -1.88, "asymmetry": 0.52, "isotope": "17O", "quadrupole_coupling_size_MHz": 1.16, "highest_NQR_line_MHz": 0.333}, "O2": {"Vzz_1e21_V_per_m2": -6.66, "asymmetry": 0.59, "isotope": "17O", "quadrupole_coupling_size_MHz": 4.12, "highest_NQR_line_MHz": 1.17}, "O3": {"Vzz_1e21_V_per_m2": -7.81, "asymmetry": 0.45, "isotope": "17O", "quadrupole_coupling_size_MHz": 4.84, "highest_NQR_line_MHz": 1.4}, "O4": {"Vzz_1e21_V_per_m2": -6.05, "asymmetry": 0.86, "isotope": "17O", "quadrupole_coupling_size_MHz": 3.75, "highest_NQR_line_MHz": 1.01}, "O5": {"Vzz_1e21_V_per_m2": -5.2, "asymmetry": 0.93, "isotope": "17O", "quadrupole_coupling_size_MHz": 3.22, "highest_NQR_line_MHz": 0.861}, "O6": {"Vzz_1e21_V_per_m2": -8.08, "asymmetry": 0.46, "isotope": "17O", "quadrupole_coupling_size_MHz": 5.0, "highest_NQR_line_MHz": 1.45}, "O7": {"Vzz_1e21_V_per_m2": 5.42, "asymmetry": 0.97, "isotope": "17O", "quadrupole_coupling_size_MHz": 3.35, "highest_NQR_line_MHz": 0.891}, "O8": {"Vzz_1e21_V_per_m2": 1.01, "asymmetry": 0.03, "isotope": "17O", "quadrupole_coupling_size_MHz": 0.626, "highest_NQR_line_MHz": 0.188}}}, "ground_state": {"method": "r²SCAN+U", "program": "dft", "energy_above_hull_meV_per_atom": 0, "magnetic_order": "antiferromagnetic"}, "notes_on_the_results": {"notes": ["By Löwdin's projections, B1's p orbital along the axis of Vzz holds 0.51 electrons, and the two across it 0.64 each on average; B2's p orbital along the axis of Vzz holds 0.54 electrons, and the two across it 0.64 each on average. These counts move charge from anions to cations, so they compare only between sites with like neighbours, and to about 0.03 electron. In our tests an imbalance of under 0.2 electron followed the gradient poorly.", "Where the asymmetry is near 1, Vzz's sign and axis say little.", "The remaining notes are on the crystal's structure and ground state.", "The electrons with a U may settle in several states, and this is the lowest that a search found in this cell."]}, "run_times": {"this_property": ["r²SCAN+U single point with electric field gradients (56 atoms, 72 k-points, spin-polarised): 88 s on 16 vCPUs (Intel Xeon).", "r²SCAN+U single point (56 atoms, 72 k-points, spin-polarised): 50 s on 16 vCPUs (AMD EPYC).", "Together these used 37 vCPU-minutes."]}}